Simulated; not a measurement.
{"formula": "Cu3SbS4", "space_group": "Pmn2_1", "property": "a calculation that gave no result", "of": {"calculation": "a core-hole calculation", "settings": {"element": "Sb", "functional": "hse06"}}, "method": {"name": "a core-hole calculation in HSE06, for the crystal as relaxed in r²SCAN", "program": "dft"}, "notes": ["The remaining notes are on the crystal's structure and ground state.", "A real form can lie above another if it is made at high pressure or temperature. DFT can also misrank two forms, as r²SCAN puts rutile above anatase, and hcp Co above bcc.", "r²SCAN puts Cu's and Ag's filled d levels too high, so such a compound's gap is typically 0.6 to 1.1 eV too narrow, and can close."], "caution": "The crystal's structure or ground state is in some doubt; see the notes after the results.", "structure": {"cell": {"a": 7.551, "b": 6.544, "c": 6.266}, "sites": [["Cu", "2a", 0, 0.1664, 0], ["Cu", "4b", 0.2514, 0.3316, 0.499], ["Sb", "2a", 0, 0.8333, 0.5026], ["S", "2a", 0, 0.1802, 0.6356], ["S", "2a", 0, 0.8324, 0.1145], ["S", "4b", 0.2388, 0.3428, 0.1352]], "relaxed_in": "r²SCAN", "starting_structure": "a calculated one from the Materials Project"}, "ground_state": {"method": "r²SCAN", "program": "dft", "energy_above_hull_meV_per_atom": 21, "magnetic_order": "none"}, "notes_on_the_results": {"notes": ["The DFT code gave no binding energy for this hole.", "The remaining notes are on the crystal's structure and ground state.", "Another structure of this formula, a measured one (COD 9011133) in space group I-42m, lies 7 meV per atom below the crystal."]}, "run_times": {"this_calculation": ["HSE06 single point (16 atoms, 72 k-points): 54 s on 16 vCPUs (AMD EPYC).", "HSE06 ΔSCF core-level binding energy from a ground state and a spin-polarised core-hole run (32 atoms, 36 k-points): 32 min on 32 vCPUs (AMD EPYC).", "Together these used 17 vCPU-hours."]}}